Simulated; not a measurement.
{"formula": "MnNiPtCu", "space_group": "F-43m", "property": "magnetic moments under pressure", "method": {"name": "r²SCAN, from cells of slightly less and more volume with the shape and atoms relaxed, at 0 K", "program": "dft", "known_error": "In our tests of r²SCAN on three strongly magnetic metals, the net moment's fall with pressure was within 12% of the measured one in two of them, but three times too small in YFe₂, and in 29 crystals whose d ln m/d ln V was 1 or more, another meta-GGA found no magnetic order in half, and typically differed by a factor of two in the rest."}, "notes": ["The values leave out spin–orbit coupling.", "The remaining notes are on the crystal's structure and ground state.", "r²SCAN can give a metal moments that are too large, or that the real one lacks, and can choose the wrong order."], "values": {"log_moment_slope_with_log_volume": 0.5, "hydrostatic_bulk_modulus_GPa": 175}, "structure": {"cell": {"a": 5.921}, "sites": [["Mn", "4a", 0, 0, 0], ["Ni", "4c", 0.25, 0.25, 0.25], ["Pt", "4d", 0.75, 0.75, 0.75], ["Cu", "4b", 0.5, 0.5, 0.5]], "relaxed_in": "r²SCAN", "starting_structure": "a calculated one from the Alexandria database"}, "ground_state": {"method": "r²SCAN", "program": "dft", "energy_above_hull_meV_per_atom": 111, "magnetic_order": "ferromagnetic"}, "notes_on_the_results": {"notes": ["With 2% less and more volume (steps of 0.02 in ln V), and the shape and atoms relaxed, in the same magnetic order, the pressure changes by +3.69 and −3.33 GPa, which is a bulk modulus of 175 GPa.", "The integral of the spin density's size, which is 1.29 μB per atom, changes by −1.00% when squeezed and by +1.00% when stretched, so d ln m/d ln V is 0.50. The net moment changes by −0.040 and +0.041 μB per formula unit."]}, "run_times": {"this_property": ["r²SCAN relaxation in a fixed cell, 3 runs (4 atoms, 16×16×16 k-mesh, spin-polarised, 1 step): 11 to 16 s each on 16 vCPUs (Intel Xeon), summing to 42 s."]}}